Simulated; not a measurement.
{"formula": "Ba3AmTa2O9", "space_group": "P-3m1", "property": "band gap", "method": {"name": "HSE06, without phonons or spin–orbit coupling", "program": "our DFT code", "known_error": "We have no test on such magnets, and in our tests on four magnetic dioxides of actinides HSE06 missed the measured gap by 0.3 eV on average."}, "notes": ["The least direct gap is taken within one spin.", "With americium this gap may depend on the code: in our one test, of its diiodide, VASP's was 0.4 eV narrower than our DFT code's.", "HSE06 with spin–orbit coupling isn't set up here for magnets.", "Spin–orbit coupling, which is left out, splits a partly filled f shell, and may change this gap markedly.", "The remaining notes are on the crystal's structure and ground state.", "Nearly all the compounds of Am from which the hull is built are copies of like elements' compounds, so a missing competing phase is likelier than usual.", "A partly filled 5f shell has several states in r²SCAN, and a calculation can end in one that is up to 0.1 eV per atom above the lowest, with another gap and another ranking of the magnetic orders. In our tests against measurement, r²SCAN bound trivalent americium too weakly, by about 0.8 eV for each Am atom, and tetravalent by 0.4. So it can make americium divalent where it really isn't.", "The ground state's moments on americium are the spins alone, without the orbital moments that spin–orbit coupling brings. In trivalent americium, the usual kind, the orbital moment cancels the spin, so americium may really have no moment.", "r²SCAN puts the filled 5f levels of americium too high and the empty ones too low, which can close a gap, and then makes its magnetic order unreliable.", "Without a U, r²SCAN can turn an insulating oxide or halide with moments into a metal.", "r²SCAN can give a metal moments that are too large, or that the real one lacks, and can choose the wrong order."], "values": {"band_gap_eV": 0.35, "gap_type": "indirect", "valence_top_at": "L", "conduction_bottom_at": "Γ", "least_direct_gap_eV": 0.39, "least_direct_gap_at": "Γ", "band_gap_with_spin_orbit_eV": null}, "structure": {"cell": {"a": 5.968, "c": 7.471}, "sites": [["Ba", "1a", 0, 0, 0], ["Ba", "2d", "1/3", "2/3", 0.3216], ["Am", "1b", 0, 0, 0.5], ["Ta", "2d", "1/3", "2/3", 0.8382], ["O", "3e", 0.5, 0, 0], ["O", "6i", 0.1785, 0.8215, 0.6942]], "relaxed_in": "r²SCAN", "starting_structure": "a guess, made by putting other elements into another crystal's structure, with its cell estimated from like compounds, by learned potentials and a fit to DFT's volumes"}, "ground_state": {"method": "r²SCAN", "program": "our DFT code", "energy_above_hull_meV_per_atom": 8, "band_gap_eV": 0.0, "band_gap_with_spin_orbit_eV": 0.0, "magnetic_order": "ferromagnetic"}, "notes_on_the_results": {"notes": ["Both edges belong to the majority spin.", "The remaining notes are on the crystal's structure and ground state.", "Spin–orbit coupling takes the ground state's density of states at the Fermi level from 0.22 to 0.08 per eV per atom."]}, "run_times": {"this_property": ["Our DFT code, HSE06 single point with band energies, 3 runs (15 atoms, 100 k-points, spin-polarised): from 5.0 min to 13 min (both of those: bands at 4 k-points) on 16 vCPUs (Intel Xeon), summing to 28 min.", "Our DFT code, PBEsol+U single point (15 atoms, 18 k-points, spin-polarised): 17 s on 4 vCPUs (Intel Xeon).", "Our DFT code, HSE06 single point (15 atoms, 100 k-points, spin-polarised): 1.7 min on 16 vCPUs (AMD EPYC).", "Together these used 7.8 vCPU-hours."]}}